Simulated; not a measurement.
{"formula": "CaB4O7", "space_group": "Pmn2_1", "property": "point defect", "of": {"defect": "O vacancy", "site": ["O", "2a", 0, 0.7831, 0.6033]}, "method": {"name": "DD-RSH-CAM supercell at one k-point, with the atoms held where r²SCAN left them after a search in PBEsol, and corrected for its size", "program": "VASP 6.6.1, with our DFT code for the band gap and the permittivities, and pydefect 0.10.1 for the correction", "known_error": "Seven anion vacancies' levels were 0.2 eV from measured ones on average."}, "notes": ["A charge more negative than −2 would be unusual for this defect, and isn't counted.", "Only the nearest neighbours are listed, so longer bonds may be left out.", "In our tests on nine oxides of Zn, Cd or main-group metals, DD-RSH-CAM's gap was always wider than the measured one, by 0.7 eV on average. So this gap may be too wide, and levels may lie nearer one edge or both than is given.", "The remaining notes are on the crystal's structure and ground state.", "A real form can lie above another if it is made at high pressure or temperature. DFT can also misrank two forms, as r²SCAN puts rutile above anatase, and hcp Co above bcc.", "The gap in r²SCAN is typically 20 to 30% too narrow, by our tests."], "caution": "Some of these results are doubtful; see the notes after them.", "structure": {"cell": {"a": 10.583, "b": 4.367, "c": 4.192}, "sites": [["Ca", "2a", 0, 0.1955, 0], ["B", "4b", 0.1206, 0.6731, 0.4933], ["B", "4b", 0.2493, 0.8218, 0.0164], ["O", "2a", 0, 0.7831, 0.6033], ["O", "4b", 0.1336, 0.7229, 0.1529], ["O", "4b", 0.1378, 0.3522, 0.5704], ["O", "4b", 0.2251, 0.8629, 0.6571]], "relaxed_in": "r²SCAN", "starting_structure": "a calculated one from the Materials Project"}, "values": {"host_band_gap_eV": 11.03, "stable_charges": [2, 0, -1, -2], "further_charges_may_be_stable": true, "transition_levels": [{"charges": "+2/0", "above_valence_band_eV": 5.67, "below_conduction_band_eV": 5.36}, {"charges": "0/-1", "above_valence_band_eV": 7.3, "below_conduction_band_eV": 3.74}, {"charges": "-1/-2", "above_valence_band_eV": 7.63, "below_conduction_band_eV": 3.41}]}, "ground_state": {"method": "r²SCAN", "program": "our DFT code", "energy_above_hull_meV_per_atom": 6, "magnetic_order": "none"}, "notes_on_the_results": {"notes": ["Charges from +2 to −4 were calculated, in a supercell of 120 atoms whose images lie 9.5 Å apart. There, at one mean-value k-point, away from Γ, VASP relaxed 21 defect structures with PBEsol, and then, with r²SCAN, the best at each charge that the defect held. A relaxation stops, often at its first step in the second functional, once it is predicted to gain under 4 meV more in the first or 8 meV in the second, and that gain is counted. One that runs out of steps may have up to 50 meV left. The size correction (after Kumagai and Oba) uses a static permittivity of 9.9 to 13.5 by axis. Of three sites it is on the one that is lowest at a charge of +2, by 0.04 and 0.34 eV in PBEsol. Its other charges were started only there, and on another site its levels may differ. Of the four sites that O has, only three were calculated.", "VASP then ran DD-RSH-CAM on seven of the defect's structures and on the perfect cell, with the atoms held. Those are the states that were stable in r²SCAN or might become so, and the hybrid hasn't tested any other charge. The valence-band top is the perfect cell's highest level, moved by r²SCAN's step from its k-point to the true top, and the gap of 11.0 eV is DD-RSH-CAM's by our DFT code. DD-RSH-CAM's share of exact exchange falls from 100% at short range to 33% at long range, which is the inverse of the crystal's electronic permittivity, and is half way between at 0.3 Å.", "As the Fermi level rises through the gap, the defect's charge seems to go from +2 to 0, then −1, then −2, then −3, then −4. (+2/0) lies 5.67 eV above the valence-band top and 5.36 eV below the conduction-band bottom. It takes more than one electron at once (negative U), and there the charge +1 lies 0.45 eV higher. (0/−1) lies 7.30 eV above the valence-band top and 3.74 eV below the conduction-band bottom. (−1/−2) lies 7.63 eV above the valence-band top and 3.41 eV below the conduction-band bottom. (−2/−3) isn't settled, and came out 10.30 eV above the valence-band top and 0.73 eV below the conduction-band bottom. (−3/−4) isn't settled, and came out 10.82 eV above the valence-band top and 0.22 eV below the conduction-band bottom.", "Counting from the valence-band top, the study from r²SCAN's energies, in HSE06's gap of 8.6 eV, has (+2/0) at 3.96 eV; (0/−1) at 5.85 eV; (−1/−2) at 6.26 eV. That puts (+2/0) 4.62 eV, (0/−1) 2.73 eV and (−1/−2) 2.33 eV below HSE06's conduction-band bottom.", "At a charge of +2, its 2 nearest B (at first 1.44 Å away) move about 0.45 Å outwards. At a charge of 0, its 2 nearest B (at first 1.44 Å away) move about 0.2 Å inwards. At a charge of −1, with one unpaired electron and 54% of the atoms' spin on two B, its 2 nearest B (at first 1.44 Å away) move about 0.05 Å outwards. At a charge of −2, its 2 nearest B (at first 1.44 Å away) move about 0.05 Å outwards. At a charge of −3, with one unpaired electron and 71% of the atoms' spin on two Ca, one Ca atom nearby moves 1.1 Å towards the site, and then has 6 O at 2.33 to 2.76 Å.", "At a charge of −4, DD-RSH-CAM leaves a force of 0.8 eV/Å, net of any in the perfect cell, on an atom, so that state might gain up to some tenths of an eV by relaxing.", "That near the conduction-band bottom, and at so high a charge, (−3/−4) may not lie in the gap at all, given the error of the correction for the cell's size. At a charge of −3 or −4 the defect has more electrons than its kind usually holds. The extra electrons may be trapped on the host's atoms beside it, and no run shows whether they would be lower if trapped far away.", "The remaining notes are on the crystal's structure and ground state.", "The crystal lies 6 meV per atom above another structure of this formula, one from the Materials Project in space group P2_1/c."]}, "run_times": {"this_property": ["Our DFT code, r²SCAN DFPT permittivity and Born charges with their ground state (24 atoms, 60 k-points, further k-points of its own for the field's response): 16 s on 16 vCPUs (AMD EPYC).", "Our DFT code, RPA@r²SCAN dielectric matrix at one q-point with its ground state (24 atoms, 4 k-points, 808 empty bands, 150 eV screening cutoff): 20 s on 16 vCPUs (AMD EPYC).", "Our DFT code, DD-RSH-CAM single point (24 atoms, 36 k-points): 42 s on 16 vCPUs (AMD EPYC).", "Our DFT code, DD-RSH-CAM's screened stand-in single point with band energies (24 atoms, 36 k-points, bands at 2 k-points): 70 s on 16 vCPUs (AMD EPYC).", "Our DFT code, r²SCAN single point (24 atoms, 60 k-points): 12 s on 4 vCPUs (AMD EPYC).", "Our DFT code, HSE06 single point with band energies (24 atoms, 36 k-points, bands at 2 k-points): 41 s on 16 vCPUs (AMD EPYC).", "Our DFT code, r²SCAN single point with band energies (24 atoms, 147 k-points, bands at 4 k-points): 20 s on 4 vCPUs (AMD EPYC).", "Our DFT code, r²SCAN DFPT Γ-point phonons, permittivity and Born charges with their ground state (24 atoms, 60 k-points, further k-points of its own for the field's response): 46 s on 16 vCPUs (AMD EPYC).", "pydefect, finite-size charge corrections, 30 runs: 2 to 3 s each on 4 vCPUs, summing to 68 s.", "Its runs, timed or not, include those on the perfect crystal, and the semilocal search for the defect's structures."]}}